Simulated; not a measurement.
{"material": "amorphous Al₆₄Mg₃₆ oxide", "family": "silicate glasses and oxynitrides", "design": {"base": "Al", "second": "Mg", "second_percent": 36, "third": null, "third_percent": 0, "fourth": null, "fourth_percent": 0, "nitrogen": 0}, "nominal_atomic_percent": {"Al": 27.59, "Mg": 15.52, "O": 56.9}, "method": "One cell of this glass, which learned potentials quenched from the melt and DFT then relaxed. One cell's values scatter about the glass's. Springs kept the hot anions from pairing. So fast a quench leaves more disorder than a real glass has, and the composition may really crystallise or unmix. VASP then calculated the cells in r²SCAN+rVV10 at one k-point, without spin. A cell counts as relaxed if no force is over 0.15 eV/Å. A learned potential proposes how the ions follow a strain or a field, and directions in which it slides are pinned. That can leave one cell's modulus a fifth too high. The moduli are Voigt's averages, an upper bound. Neighbours are counted within 1.32 times the cation's usual distance to its three nearest anions, and their means are over the cations. The mean bond length averages each kind of bond's median. The formation energy is from the elements' crystals and molecules, whose runs had their own cutoff and k-meshes, with no correction. The electrons' responses are plain r²SCAN's. The spectrum is of independent electrons on a finer mesh, with the empty bands raised by HSE06's shift. Tauc's line is fitted where α is 30,000 to 200,000 per cm, and no gap is given where it ends well below the cells' lowest transitions. The index is at 633 nm, from ε∞ in a finite field, with that spectrum's dispersion.", "check_against_measurements": {"summary": "Against measurements on dense films and bulk glasses of oxides and oxynitrides, this method's mean error, and its root-mean-square error in a change, were: density 1% low and 5% (45 cases); Young's modulus 18% low and 21% (29 cases); index 1% high and 3% (34 cases); dielectric constant κ 3% low and 37% (76 cases); Tauc gap 13% low and 23% (31 cases, and 1 with no value). Over amorphous materials of all sorts, they were 1% high and 2% for 50 bond lengths, and 1% high and 13% for 53 coordination numbers. No formation energy or thermal conductivity was compared.", "properties": {"density": {"bar": "met", "least_change_taken_as_resolved": "12%"}, "Young's modulus": {"bar": "missed, with an error in a change of 21% (23% among films), against a bar of 11% and 64% for predicting no change", "least_change_taken_as_resolved": "26%"}, "refractive index": {"bar": "missed, with an error in a change of 4.1% among films, against a bar of 3.5% and 19% for predicting no change", "least_change_taken_as_resolved": "7%"}, "dielectric constant κ": {"bar": "missed, with an error in a change of 37% (45% among films), against a bar of 15% and 90% for predicting no change", "least_change_taken_as_resolved": "57%"}, "Tauc gap": {"bar": "missed, with an error in a change of 23%, against a bar of 9% and 39% for predicting no change", "least_change_taken_as_resolved": "26%"}, "mean bond length": {"bar": "missed, with an error in a change of 2.7% among films, against a bar of 2% and 22% for predicting no change", "least_change_taken_as_resolved": "4%"}, "mean coordination number": {"bar": "missed, with an error in a change of 13% (15% among films), against a bar of 10% and 69% for predicting no change", "least_change_taken_as_resolved": "17%"}}}, "atoms_in_the_cell": {"Al": 28, "Mg": 15, "O": 57}, "density_g_per_cm3": 2.948, "youngs_modulus_gpa": 124.581, "mean_coordination": 4.535, "mean_bond_length_angstrom": 1.875, "formation_energy_ev_per_atom": -3.13, "static_dielectric_constant": 7.871, "refractive_index": 1.645, "tauc_gap_ev": 4.976, "bulk_modulus_gpa": 101.946, "shear_modulus_gpa": 48.052, "electronic_dielectric_constant": 2.662, "hse06_gap_between_levels_at_gamma_ev": 4.821, "failures": [], "structure_from_the_learned_potential": {"cubic_cell_side_angstrom": 10.461, "positions_angstrom": {"Al": [[3.231, 9.224, 1.527], [3.504, 1.809, 0.11], [8.422, 4.639, 3.452], [6.229, 7.351, 1.246], [0.538, 0.101, 2.772], [8.407, 1.353, 3.226], [1.567, 8.249, 4.186], [5.616, 3.714, 7.096], [1.352, 3.771, 1.394], [8.573, 4.821, 7.907], [2.126, 0.652, 5.457], [10.059, 9.871, 8.578], [5.904, 3.244, 3.76], [4.214, 1.084, 7.916], [5.82, 6.034, 8.887], [0.903, 5.532, 6.903], [9.046, 10.12, 5.446], [5.254, 9.824, 10.226], [1.711, 6.637, 1.342], [5.297, 5.759, 3.404], [0.862, 8.764, 0.089], [0.874, 5.487, 4.134], [8.924, 4.242, 0.358], [4.422, 8.177, 4.458], [8.049, 2.597, 5.825], [3.901, 6.33, 6.5], [6.941, 8.942, 3.842], [9.62, 1.776, 0.154]], "Mg": [[5.615, 0.887, 5.263], [8.733, 7.181, 10.318], [4.481, 4.425, 0.93], [5.902, 1.212, 1.87], [9.406, 7.212, 5.612], [9.526, 7.32, 2.563], [3.271, 2.44, 3.115], [0.476, 2.693, 4.558], [0.194, 2.506, 7.89], [2.655, 5.205, 9.122], [5.184, 8.773, 7.037], [1.839, 8.324, 7.04], [2.494, 3.333, 6.762], [6.502, 2.112, 9.709], [8.167, 9.803, 1.06]], "O": [[0.009, 3.302, 0.428], [3.02, 1.858, 8.898], [5.699, 9.373, 5.144], [4.092, 4.462, 6.735], [1.45, 10.057, 1.278], [2.539, 2.543, 1.318], [6.747, 7.072, 9.952], [2.217, 5.119, 0.655], [4.441, 4.092, 3.143], [4.977, 1.63, 3.596], [7.889, 7.952, 1.673], [8.68, 5.093, 1.799], [2.5, 7.943, 0.526], [5.455, 5.869, 1.657], [5.26, 6.935, 7.51], [9.452, 9.531, 7.011], [5.073, 2.561, 0.503], [9.435, 9.144, 10.088], [1.695, 6.648, 3.085], [3.969, 0.226, 0.719], [0.112, 7.185, 0.813], [7.735, 0.893, 5.532], [8.16, 2.739, 10.332], [3.58, 8.2, 6.085], [5.618, 2.173, 7.969], [0.963, 3.999, 3.062], [6.691, 0.294, 0.124], [8.95, 5.353, 9.515], [7.22, 2.565, 2.714], [0.215, 8.85, 3.207], [1.827, 1.209, 3.749], [6.764, 4.908, 3.962], [3.177, 8.845, 3.329], [6.791, 4.802, 7.889], [1.177, 1.884, 6.298], [2.353, 6.412, 7.552], [8.872, 3.187, 7.247], [4.534, 5.071, 9.533], [4.852, 9.991, 8.513], [10.134, 1.094, 9.105], [9.542, 5.927, 4.053], [1.154, 9.046, 8.778], [3.752, 0.999, 6.21], [9.817, 0.679, 4.157], [7.282, 10.395, 2.871], [8.98, 3.162, 4.404], [1.3, 4.457, 5.513], [9.607, 5.914, 7.015], [9.51, 0.901, 1.707], [4.274, 6.36, 4.721], [1.241, 4.171, 8.104], [5.001, 8.581, 0.949], [5.84, 7.675, 3.319], [6.304, 2.995, 5.584], [1.465, 9.54, 5.499], [0.942, 7.033, 5.458], [8.389, 8.608, 4.745]]}}, "structure_relaxed_by_dft": {"cubic_cell_side_angstrom": 10.461, "positions_angstrom": {"Al": [[3.233, 9.227, 1.521], [3.495, 1.811, 0.109], [8.429, 4.643, 3.458], [6.23, 7.356, 1.246], [0.533, 0.096, 2.779], [8.4, 1.343, 3.22], [1.565, 8.247, 4.186], [5.616, 3.715, 7.091], [1.353, 3.766, 1.401], [8.574, 4.819, 7.91], [2.116, 0.653, 5.461], [10.062, 9.874, 8.586], [5.909, 3.244, 3.75], [4.211, 1.085, 7.909], [5.821, 6.035, 8.882], [0.907, 5.536, 6.904], [9.048, 10.123, 5.447], [5.258, 9.814, 10.219], [1.723, 6.632, 1.339], [5.298, 5.764, 3.399], [0.87, 8.762, 0.094], [0.878, 5.485, 4.141], [8.923, 4.245, 0.364], [4.418, 8.177, 4.456], [8.047, 2.596, 5.825], [3.9, 6.325, 6.492], [6.936, 8.941, 3.852], [9.615, 1.779, 0.158]], "Mg": [[5.615, 0.893, 5.261], [8.731, 7.181, 10.312], [4.489, 4.424, 0.928], [5.899, 1.21, 1.864], [9.407, 7.208, 5.61], [9.534, 7.301, 2.553], [3.275, 2.444, 3.127], [0.472, 2.702, 4.564], [0.195, 2.511, 7.902], [2.651, 5.204, 9.126], [5.186, 8.767, 7.029], [1.847, 8.328, 7.045], [2.49, 3.33, 6.775], [6.5, 2.118, 9.704], [8.166, 9.799, 1.065]], "O": [[0.005, 3.303, 0.439], [3.019, 1.861, 8.893], [5.692, 9.376, 5.143], [4.088, 4.456, 6.718], [1.452, 10.051, 1.289], [2.537, 2.534, 1.33], [6.742, 7.083, 9.947], [2.223, 5.11, 0.659], [4.444, 4.092, 3.134], [4.978, 1.628, 3.591], [7.896, 7.943, 1.667], [8.685, 5.101, 1.805], [2.508, 7.94, 0.523], [5.458, 5.871, 1.65], [5.27, 6.926, 7.493], [9.454, 9.544, 7.017], [5.068, 2.559, 0.501], [9.438, 9.145, 10.095], [1.687, 6.648, 3.082], [3.964, 0.224, 0.698], [0.121, 7.182, 0.802], [7.73, 0.892, 5.525], [8.156, 2.745, 10.328], [3.578, 8.198, 6.082], [5.614, 2.17, 7.96], [0.955, 4.0, 3.067], [6.693, 0.292, 0.12], [8.945, 5.356, 9.518], [7.221, 2.556, 2.711], [0.204, 8.844, 3.212], [1.822, 1.217, 3.757], [6.766, 4.91, 3.953], [3.174, 8.842, 3.322], [6.792, 4.799, 7.89], [1.17, 1.886, 6.303], [2.359, 6.413, 7.553], [8.873, 3.186, 7.246], [4.534, 5.066, 9.525], [4.856, 9.994, 8.504], [10.136, 1.096, 9.113], [9.548, 5.926, 4.058], [1.155, 9.04, 8.78], [3.744, 1.008, 6.204], [9.813, 0.683, 4.154], [7.278, 10.383, 2.868], [8.978, 3.169, 4.408], [1.306, 4.455, 5.518], [9.61, 5.917, 7.024], [9.506, 0.898, 1.707], [4.269, 6.358, 4.713], [1.238, 4.176, 8.109], [5.003, 8.589, 0.962], [5.844, 7.673, 3.32], [6.301, 2.999, 5.579], [1.456, 9.539, 5.498], [0.946, 7.026, 5.46], [8.379, 8.609, 4.763]]}}, "run_times": ["melt and quench on the learned potential PET-MAD-S 1.6 (with VASP's single points, to correct its pressure), 6 runs (100 to 102 atoms): 5,595 to 12,747 s each on 4 vCPUs (AMD EPYC, Intel Xeon).", "r²SCAN+rVV10 relaxation in VASP, 6 runs (100 to 102 atoms): 162 to 537 s each on 16 vCPUs (AMD EPYC, Intel Xeon).", "r²SCAN response to a field in VASP, 4 runs (100 to 102 atoms): 729 to 1,012 s each on 16 vCPUs (AMD EPYC).", "r²SCAN+rVV10 force constants in VASP, 4 runs (100 to 102 atoms): 586 to 1,069 s each on 16 vCPUs (AMD EPYC).", "r²SCAN+rVV10 elastic constants in VASP, 6 runs (100 to 102 atoms): 600 to 1,106 s each on 16 vCPUs (AMD EPYC).", "HSE06 levels in VASP, 4 runs (100 to 102 atoms): 93 to 150 s each on 16 vCPUs (AMD EPYC, Intel Xeon).", "r²SCAN optical spectrum in VASP, 4 runs (100 to 102 atoms): 496 to 605 s each on 16 vCPUs (AMD EPYC)."]}